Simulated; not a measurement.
{"property": "adsorption energy", "adsorbate": "Ga(acac)3", "adsorbate_name": "tris(acetylacetonato)gallium", "adsorbate_formula": "C15H21GaO6", "surface": "bare Cu(111)", "series": ["Adsorption of compounds of Ga on bare Cu(111), changing the ligands", "Adsorption of the compounds M(acac)3 on bare Cu(111), changing the central atom M", "Adsorption of Ga(acac)3 on the metals, nitrides and oxides that meet in selective deposition, changing the surface"], "definition": "The energy of the slab with one adsorbate, less those of the relaxed clean slab and the free adsorbate, so that a negative one means binding. It has no zero-point, thermal or spin–orbit term.", "method": "Plane-wave PAW DFT, with a dipole correction and Gaussian smearing of 0.2 eV, extrapolated to none. r²SCAN+rVV10 relaxed the slabs at a cutoff of 570 eV with a shifted 2×2 mesh, and their energies are single points with a shifted 3×3 mesh. rev-vdW-DF2 and vdW-DF2 each relaxed the lowest structure and its references again, with no search of its own (so a looser form may be lower in it) and with the slab scaled to its own lattice, at 510 eV (570 for vdW-DF2). The free adsorbate is in a box, at Γ with 0.01 eV of smearing, relaxed from a conformer that the learned potential OrbMol chose. The DFT code's cutoffs are the middle of a smooth edge, and its single points have its search for lower electronic states. The slab's runs have no spin.", "slab": "The slab was cut from the bulk crystal, with 4 atomic layers. The lowest 2 are held at the bulk's places. Its pattern was then repeated in a wider cell. Its cell has 108 Cu, and one adsorbate on one side, which is 0.67 per nm².", "search": "The learned potential PET-MAD with D3 and another learned potential proposed poses from 240 starts and 64 further moves. DFT took a few steps in 10 trials, and went on to relax 4. The search was for the whole molecule, and didn't look for its reactions, whose products may lie much lower. Starts were put in contact, so a barrier may lie between the gas and a structure here.", "known_errors": "Against 16 measured energies of NH₃ and small organic molecules on Cu, Ag, Au and Pt, r²SCAN+rVV10 failed our check. It missed them by 0.22 eV on average (31% of their mean), always binding too strongly, and changes between like cases by 0.22 eV (42%). The other methods' errors in the energies were 11% in rev-vdW-DF2, 34% in vdW-DF2 and 55% in RPBE (4 cases). None of those adsorbates had Ga. Against the RPA on its own structures, on Cu, Ru, Mo and TiN, r²SCAN+rVV10 bound molecules more strongly by 0.42 eV on average (44%, in 38 cases), and atoms and radicals by 0.45 eV (12%, in 17). rev-vdW-DF2 did so by 21% and 13%. In 70 random cases, two searches that were at least as thorough as this one differed by over 0.05 eV in five (by up to 1.2 eV, or about 50%), and in a sixth only one of them found a minimum with the molecule whole. So a lower structure is missed in a few per cent or more. In 25 cases, 1.3 to 2 times the area moved the energy by 0.02 eV on average (1%), and 0.19 at most. On ten metallic faces two more held layers moved CO's and O's energies by 0.06 eV on average (2%), and by 0.13 at most.", "adsorption_energy_eV": {"r²SCAN+rVV10": -1.25, "rev-vdW-DF2": -0.79, "vdW-DF2": -0.62}, "agreement": "The 3 functionals agree on the sign. They span 0.63 eV, or 50% of r²SCAN+rVV10's value.", "log10_of_the_desorption_rate_per_s": {"about": "Only an estimate, which takes the binding energy for the barrier. Its prefactor of 1e16 per second is assumed, and could be off by two or three powers of ten. Each 0.1 eV of error in the energy is about another, and r²SCAN+rVV10 mostly binds too strongly, so the true rate is probably higher, and may lie outside the range. A reaction may come first.", "150 °C": {"r²SCAN+rVV10": 1, "range_over_the_functionals": [1, 9]}, "300 °C": {"r²SCAN+rVV10": 5, "range_over_the_functionals": [5, 11]}}, "in_r²SCAN+rVV10": {"geometry": {"about": "A bond here is a distance within 0.4 Å of the sum of two covalent radii, or 0.3 Å with H.", "binding": "1 of its O is bonded to 1 Cu of the surface.", "bonds_to_the_surface": {"adsorbate O (which had bonds to 1 C and 1 Ga) to surface Cu": {"ang": [2.32], "bond_index_ICOBI": [0.07]}}, "height_of_its_lowest_O_over_the_outermost_Cu_ang": 2.4, "its_most_changed_bonds_free_and_adsorbed_ang": {"C–O": [[1.271, 1.301], [1.271, 1.299], [1.271, 1.274], [1.271, 1.274]], "Ga–O": [[1.952, 1.975], [1.951, 1.971], [1.964, 1.949], [1.961, 1.975]], "C–C": [[1.5, 1.488], [1.5, 1.488], [1.399, 1.411], [1.399, 1.408]]}, "angles_free_and_adsorbed_deg": {"at its bonded O": [[126.0], [115.7]]}, "largest_move_in_the_slab_but_for_H_ang": {"Cu": 0.1}, "shortest_distance_to_its_periodic_images_ang": 4.14}, "parts_of_the_energy_eV": {"straining_the_slab": 0.08, "straining_the_adsorbate": 0.59, "between_its_periodic_images_without_the_slab": -0.01, "joining_the_two_in_those_shapes": -1.91}, "rVV10's_term_within_the_whole_eV": -1.2, "bader_charges_e": {"net_on_the_adsorbate's_atoms": -0.12, "at_its_closest_bonds_before_and_after": {"adsorbate O (which had bonds to 1 C and 1 Ga)": [-1.23, -1.25], "surface Cu": [-0.03, 0.12]}}, "dipole_of_the_free_adsorbate_debye": 0.65, "work_function_clean_and_covered_eV": [4.94, 3.22], "d_band_centre_of_the_clean_site_from_the_fermi_level_eV": {"Cu": -2.6}, "structure": {"about": "In Å, from the slab's nearest atom, with z along the outward normal.", "cell_ang": [[13.081, 0.0, 0.0], [-6.541, 11.329, 0.0], [0.0, 0.0, 30.0]], "adsorbate": ["Ga -0.05 -1.24 3.53", "C 4.06 -2.20 3.42", "C 2.59 -2.35 3.23", "O 1.90 -1.30 3.42", "C 2.04 -3.61 2.93", "C 0.68 -3.80 2.68", "C 0.05 -5.14 2.83", "O -0.12 -2.82 2.37", "H 4.27 -1.90 4.45", "H 4.61 -3.11 3.18", "H 4.42 -1.39 2.78", "H 2.67 -4.48 3.01", "H 0.77 -5.96 2.75", "H -0.76 -5.29 2.12", "H -0.40 -5.15 3.83", "C -0.77 1.42 6.73", "C -0.60 0.09 6.05", "O 0.02 0.14 4.93", "C -1.09 -1.08 6.63", "C -0.86 -2.35 6.09", "C -1.32 -3.57 6.82", "O -0.27 -2.56 4.98", "H -1.27 1.32 7.70", "H -1.36 2.07 6.09", "H 0.20 1.88 6.86", "H -1.61 -1.00 7.58", "H -0.49 -4.26 6.92", "H -2.08 -4.07 6.22", "H -1.73 -3.34 7.80", "C -0.07 2.62 2.79", "C -0.73 1.30 2.60", "O 0.05 0.30 2.30", "C -2.10 1.14 2.80", "C -2.68 -0.10 3.12", "C -4.15 -0.20 3.34", "O -2.01 -1.17 3.32", "H 0.38 2.58 3.79", "H 0.76 2.76 2.09", "H -0.76 3.46 2.73", "H -2.71 2.03 2.88", "H -4.54 -1.06 2.77", "H -4.35 -0.41 4.39", "H -4.68 0.70 3.03"], "nearest_atoms_of_the_slab": ["Cu 0.00 0.00 0.00", "Cu -0.01 2.55 -0.16", "Cu -0.02 -5.06 -0.15", "Cu -0.03 -2.53 -0.01", "Cu 2.17 3.78 -0.11", "Cu -2.21 -6.30 -0.11", "Cu -2.22 1.26 -0.05", "Cu 2.18 -3.79 -0.06", "Cu 2.19 1.27 -0.11", "Cu -2.23 -3.79 -0.11", "Cu -4.40 0.00 -0.10", "Cu 4.35 -2.52 -0.10", "Cu 4.35 0.00 -0.09", "Cu 2.17 -6.31 -0.11", "Cu -2.21 3.78 -0.11", "Cu -4.39 -2.52 -0.09", "Cu -0.02 5.05 -0.11", "Cu -0.02 -7.57 -0.11", "Cu -2.23 -1.27 -0.11", "Cu -4.39 2.52 -0.09", "Cu -6.56 -1.26 -0.09", "Cu 2.18 -1.26 -0.10", "Cu 4.35 -5.04 -0.09", "Cu -6.56 1.25 -0.09", "Cu 6.52 -3.78 -0.09"]}}, "as_the_other_functionals_relaxed_it": {"rev-vdW-DF2": {"lattice_longer_by_percent": 1.3, "binding": "No atom of it is within bonding distance of the surface, and it has no ordinary hydrogen bond.", "distance_from_its_H_to_Cu_ang": 2.41}, "vdW-DF2": {"lattice_longer_by_percent": 5.4, "binding": "No atom of it is within bonding distance of the surface, and it has no ordinary hydrogen bond.", "distance_from_its_H_to_Cu_ang": 2.6}}, "orbital_levels_from_the_vacuum_eV": {"about": "An empty level within 1.2 eV of the vacuum is left out.", "r²SCAN+rVV10": {"free_adsorbate": {"highest_filled": -5.63, "lowest_empty": -1.92}}}, "runs_below": "They are those on the slab with its adsorbate, and any that ran out of memory. The references' had like inputs, and are left out with their warnings. The first steps were stopped after six on purpose, which the DFT code can call a failure.", "run_times": ["relaxations with a learned potential, and not DFT (151 atoms): 78 s on one shared H100.", "search for poses with the learned potential PET-MAD-S 1.6.0 and D3 (151 atoms): 3,217 s on 16 vCPUs (AMD EPYC).", "r²SCAN+rVV10 first steps from several poses in the DFT code, 3 runs (151 atoms): 1,679 to 3,624 s each on 8 vCPUs (AMD EPYC).", "r²SCAN+rVV10 relaxation, 4 runs (151 atoms): 1,559 to 2,665 s each on 8 vCPUs (AMD EPYC).", "r²SCAN+rVV10 single point (151 atoms): 1,264 s on 16 vCPUs (AMD EPYC).", "run in the DFT code that needed more memory, 4 runs: 25 to 117 s each on 8 vCPUs (AMD EPYC).", "rev-vdW-DF2 relaxation (151 atoms): 1,134 s on 8 vCPUs (AMD EPYC).", "rev-vdW-DF2 single point (151 atoms): 85 s on 32 vCPUs (AMD EPYC).", "vdW-DF2 relaxation (151 atoms): 492 s on 16 vCPUs (AMD EPYC).", "vdW-DF2 single point (151 atoms): 136 s on 32 vCPUs (AMD EPYC)."]}